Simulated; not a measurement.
{"title": "A matched pair for the selective deposition of Ru: Ru(tmm)(CO)₃, with Si(nPr)(OMe)₃ as the inhibitor, on oxidised Cu and on SiO₂", "precursor": "Ru(tmm)(CO)₃ [tricarbonyl(trimethylenemethane)ruthenium]", "inhibitor": "Si(nPr)(OMe)₃ [trimethoxy(propyl)silane]", "co-reactant": "H₂ [hydrogen]", "series": ["Selective deposition: Ru(tmm)(CO)₃ [tricarbonyl(trimethylenemethane)ruthenium], after Si(nPr)(OMe)₃ [trimethoxy(propyl)silane], on two surfaces. The first is each member in turn, and the second is amorphous SiO₂ with 4.1 OH per nm²", "Selective deposition: Ru(tmm)(CO)₃ [tricarbonyl(trimethylenemethane)ruthenium], after each inhibitor, on two surfaces. The first is Cu₂O(100) with 5.6 bridging OH per nm² (a model of copper's native oxide), and the second is amorphous SiO₂ with 4.1 OH per nm²"], "method": "Plane-wave PAW DFT, on periodic slabs. Learned potentials quenched any glass and proposed the poses and paths, and r²SCAN+rVV10 refined the lowest, so it gives the structures, bond lengths and charges. The other functionals' energies are single points on those structures, with hybrids only where the slab has a gap. A lower pose or path may exist, and only a few sorts of first reaction were searched. On a layer those were up to three sorts at what is left of the surface, and one attack on the inhibitor.", "known_errors": "Such calculations failed our test of whether they predict a measured selectivity. A kinetic rule, which we fixed beforehand, turned their energies into a call of growth on one surface, on the other, or with no selectivity. It was right for 22 of 50 published cases (44%), where always saying “no selectivity” is right for 25. Of the 25 selective cases it got 6 and had 3 backwards, and it called 9 of the other 25 selective. Where all the functionals agreed it was right for 19 of 38. On 24 further cases it got 11, as does that same guess. This tests the slabs, the energies and that rule together, and says nothing of any one energy's accuracy. The simpler comparisons of rates that are given here weren't tested themselves, and neither they nor the methods' agreement should be read as a forecast of whether or where a film grows. Each surface is one small, ideal patch, which is taken to stay as it is. A rate is that of the most reactive site that was found, however scarce, so a face with few such sites can seem as reactive as one with many. Steps, grain boundaries, dirt, later reactions, the precursor's decomposition in the gas and the growth of nuclei are left out, so a ratio of first steps' rates isn't a film's selectivity. This method's transition states missed our check against measurements: r²SCAN+rVV10 put 18 of 19, mostly of small molecules on silicon and metals, lower against the gas than experiments do, and was off by 0.38 eV on average (76% of their mean size, or 3.7 decades in a rate at 250 °C), and rev-vdW-DF2 by 0.30 eV (59%). A second check judged r²SCAN+rVV10's mean errors by pass marks that we fixed beforehand. Its measurements are mostly of small molecules, and its desorptions mostly of weakly bound ones, near 200 K. The 55 free-energy barriers to desorption from metals were 22% off, mostly too high, which passes, but is no better than guessing one value for all (rev-vdW-DF2 was 30% off, mostly too low, and misses). Without Au and Ag r²SCAN+rVV10's error is 32%, which would miss. The 31 on bare oxides and graphite were 18% off, which passes (rev-vdW-DF2 was 29% off, and misses). The 20 prefactors of desorption were 1.5 decades off, mostly too high, which only just passes, but is no better than guessing one value for all. The 16 free-energy barriers to a first reaction on metals were 26% off, mostly too low, which misses (rev-vdW-DF2 was 26% off, mostly too low, and misses). The 14 free-energy barriers to a layer's decomposition on metals were 51% off, mostly too high, which misses, and is no better than guessing one value for all (rev-vdW-DF2 was 50% off, and misses). The worst was four times too high, in a perfect layer that left its fragments no free site, and 3 more layers gave no value. The 10 chances that a precursor reacts at a collision were 4.2 decades off, too high in 8, which misses, and is no better than guessing one value for all (rev-vdW-DF2 was 4.0 decades off, too high in 8, and misses). About half of those references are our estimates from the dose that saturates a face, whereas the calculation is for its best site. The 12 chances that H₂ or CH₄ reacts at a collision with a metal were 1.6 decades off, too high in 12, which passes (rev-vdW-DF2 was 1.0 decades off, too high in 10, and passes). The 43 full layers' densities were 27% off, which misses. On metals the outcome was right for 42 of 43 molecules that react on heating, and 18 of 27 that leave whole, which misses. Another 5 of its slowest cases hadn't ended. No rate was checked for a precursor of Mo, Ru or Hf, on a native oxide, or for any precursor on a layer. The SiO₂ slab isn't in its lowest form. The values here count from the slab as it was prepared, unless they say otherwise.", "definitions": "Energies are electronic ones, in eV, with no zero-point term. A binding energy, a top and a reaction energy count from the surface and the molecule apart, and are negative where they lie lower. A reaction's top is its highest saddle, or what stands in for one, and its products may lie higher still. Its barrier is that top above the whole molecule's bound state, as it's given. No barrier was searched between that state and the gas or a path's start, so the desorption barrier is taken as the binding's size. A reaction's values are those of the site where its path was followed, and its product may lie lower at another. A table of the fastest reaction's rates takes each method's own fastest at each temperature. But on a layer each reaction's way in from the gas was followed too, and gives the top where it's the harder step. A layer's loss counts from the intact layer, with any co-reactant apart. It's that of one of the better-held molecules, so a weaker one may go sooner, and the last ones later. A method that has no value for it is given r²SCAN+rVV10's in the fates. Those and the uptakes are a freshly dosed layer's, before any co-reactant. A star marks what is bound to the surface, and ·H a molecule or ligand that has taken up a hydrogen.", "rates": {"about": "Rates are by transition-state theory, from each named method's energies on r²SCAN+rVV10's structures, with a value for each temperature. The spread is the range of the methods' logarithms. rev-vdW-DF2 and optB88-vdW are close kin, so their agreement shows little. Gases are ideal, with their translation, rigid rotation, symmetry number and spin. Calculated vibrations are r²SCAN+rVV10's harmonic ones, of the whole molecule and of the surface's light atoms that it engages. A small imaginary one counts as real, and any under 50 cm⁻¹ is raised to that. Estimated vibrations come from a rule of ours, which turns a gas's rigid motions into soft vibrations and is fitted to calculated ones, so their prefactors are only typical ones. On 919 calculated states, most of them outside that fit, it misses the free energy's thermal part by 12% on average (about 13-fold in a rate at 280 °C), and by far more with bulky ligands, so it's shifted to match a like calculated state where there is one. For a bulky precursor that is bonded or reacting on an insulator's layer, that shift instead comes from fits of ours to how tightly its structure is held, made on about 4,000 calculated states. With each face left out in turn, they miss those states' thermal part by 5% on average (about threefold in a rate at 250 °C). They're less sure in the most crowded states, and at a top that is no saddle. Every site is taken to cover 0.2 nm², to match the calculated one, to ignore its neighbours and to trap each molecule that strikes it while it's empty. Desorption follows from that by detailed balance. “At once” marks a constant over kT/h, about 10¹³ s⁻¹, where this theory fails and no spread is given. A reaction's rate is how fast an unreacted site is converted for good, if that were its only reaction. A product can fall back until its by-product leaves, or until a further step uses it up, which is assumed to take a second. Only the time that a site spends unreacted is counted, so a rate can exceed that step's. A layer's group that leaves as a molecule counts as lost only once it's in the gas. The rate includes the wait for a molecule, so it can't exceed the collisions, and methods that all reach that limit may still differ on the barrier. Tunnelling, other conformers and a weakly bound molecule's free gliding are left out, so the spread isn't the whole error. These are single steps on an ideal face, and not rates of growth.", "celsius": [150, 250, 350], "pressures_Pa": {"precursor": 10, "inhibitor": 100, "co-reactant": 100}}, "surfaces": {"oxidised Cu": {"is": "Cu₂O(100) with 5.6 bridging OH per nm² (a model of copper's native oxide)", "note": "A real native oxide is disordered, can have Cu(II) at its top, and has the metal beneath it. This slab has none of those, and no Cu that lacks a bond.", "slab's_band_edges_from_the_vacuum_eV": {"r²SCAN+rVV10": {"highest_filled": -4.16, "lowest_empty": -3.0}, "HSE06-D3(BJ)": {"highest_filled": -4.9, "lowest_empty": -2.51}}}, "SiO₂": {"is": "amorphous SiO₂ with 4.1 OH per nm²", "note": "This is one patch of 1.5 nm² of one glass, whose sites differ from each other and from other patches'. It has strained small rings, and hollows about 5 Å deep.", "its_form_here": "These are the values of another form of the surface, 0.02 eV below the prepared one in r²SCAN+rVV10, to which it relaxed once a molecule was taken off.", "slab's_band_edges_from_the_vacuum_eV": {"r²SCAN+rVV10": {"highest_filled": -7.92, "lowest_empty": -1.73}, "HSE06-D3(BJ)": {"highest_filled": -8.86, "lowest_empty": -1.55}}}}, "precursor_on_the_clean_surfaces": {"SiO₂": {"cell": "1.45 nm², 101 atoms before the gas, 1×1 k-points and 540 eV", "whole_molecule": {"held_by": "1 hydrogen bond between its O and the face's H", "shortest_distances_Å": {"its O to the face's H": 2.04}, "bader_charge_of_the_bound_molecule_e": 0.04, "binding_energy_eV": {"r²SCAN+rVV10": -0.86, "rev-vdW-DF2": -0.73, "optB88-vdW": -1.06, "HSE06-D3(BJ)": -0.93, "ωB97M-V": -0.89, "spread": "0.33 eV (38%)"}, "vibrations": "calculated", "desorption": {"log10_prefactor_per_second_at_250_C": 17.6, "log10_rate_constant_per_second": {"r²SCAN+rVV10": [8.8, 10.5, 11.6], "rev-vdW-DF2": [10.3, 11.7, 12.7], "optB88-vdW": [6.3, 8.5, 9.9], "HSE06-D3(BJ)": [7.9, 9.8, 11.0], "ωB97M-V": [8.4, 10.2, 11.4], "spread": [4.0, 3.2, 2.8]}}}, "fastest_reaction_by_r²SCAN+rVV10_at_250_C": {"equation": "O–H* + Ru(tmm)(CO)₃ → O–Ru(CO)₃(tmm·H)*", "doubts": ["Some of these results are doubtful; see the notes after them."], "sort": "addition of the face's O–H to its tmm ligand and its Ru", "lengths_at_its_top_Å": {"O–H, parting": 1.51, "H–C, forming": 1.3, "Ru–O, forming": 3.41}, "bader_charge_of_the_gas's_atoms_at_its_end_e": 0.73, "barrier_eV": {"r²SCAN+rVV10": 1.03, "rev-vdW-DF2": 0.96, "optB88-vdW": 0.96, "HSE06-D3(BJ)": 1.05, "ωB97M-V": 1.02, "spread": "0.09 eV (9%)"}, "top_eV": {"r²SCAN+rVV10": 0.17, "rev-vdW-DF2": 0.24, "optB88-vdW": -0.1, "HSE06-D3(BJ)": 0.12, "ωB97M-V": 0.13, "spread": "0.34 eV (200%)"}, "vibrations": "calculated", "log10_prefactor_per_second_at_250_C": 12.0, "notes_on_the_results": {"doubts": ["By r²SCAN+rVV10 at 250 °C its product mostly falls back, so its rate rests on the assumed further step, and would be higher if that is quicker.", "Its reaction energy is that of a lower form of the product, to which no way was calculated."]}}, "other_reactions": [{"equation": "Ru(tmm)(CO)₃ → Ru(tmm)(CO)₂* + CO", "doubts": ["Some of these results are doubtful; see the notes after them."], "r²SCAN+rVV10": {"reaction_energy_with_the_by_product_in_the_gas_eV": 0.93}, "notes_on_the_results": {"doubts": ["Its saddle is very loose, or another motion's."]}}]}}, "inhibitor_on_the_clean_surfaces": {"oxidised Cu": {"cell": "1.43 nm², 120 atoms before the gas, 1×1 k-points and 540 eV", "whole_molecule": {"held_by": "2 hydrogen bonds between its O and the face's H", "shortest_distances_Å": {"its O to the face's H": 1.79}, "bader_charge_of_the_bound_molecule_e": -0.01, "binding_energy_eV": {"r²SCAN+rVV10": -1.13, "rev-vdW-DF2": -0.92, "optB88-vdW": -1.18, "HSE06-D3(BJ)": -1.2, "spread": "0.28 eV (25%)"}, "vibrations": "calculated", "desorption": {"log10_prefactor_per_second_at_250_C": 19.4, "log10_rate_constant_per_second": {"r²SCAN+rVV10": [7.1, 9.5, 11.1], "rev-vdW-DF2": [9.6, 11.5, 12.8], "optB88-vdW": [6.6, 9.1, 10.7], "HSE06-D3(BJ)": [6.4, 8.9, 10.6], "spread": [3.2, 2.6, 2.2]}}}, "fastest_reaction_by_r²SCAN+rVV10_at_250_C": {"equation": "O–H* + Si(nPr)(OMe)₃ → O–Si(nPr)(OMe)₂* + MeOH", "sort": "exchange of its OMe with the face's O–H", "lengths_at_its_top_Å": {"O–H, parting": 0.97, "Si–O, parting": 1.69, "H–O, forming": 2.34, "Si–O, forming": 2.34}, "barrier_eV": {"r²SCAN+rVV10": 0.97, "rev-vdW-DF2": 1.05, "optB88-vdW": 1.04, "HSE06-D3(BJ)": 1.07, "spread": "0.10 eV (10%)"}, "top_eV": {"r²SCAN+rVV10": -0.16, "rev-vdW-DF2": 0.13, "optB88-vdW": -0.13, "HSE06-D3(BJ)": -0.13, "spread": "0.29 eV (181%)"}, "reaction_energy_with_the_by_product_in_the_gas_eV": {"r²SCAN+rVV10": -0.81, "rev-vdW-DF2": -0.58, "optB88-vdW": -0.78, "HSE06-D3(BJ)": -0.94, "spread": "0.36 eV (44%)"}, "the_same_with_the_product_settled_to_a_lower_form_which_the_rates_do_not_use_eV": {"r²SCAN+rVV10": -0.95, "rev-vdW-DF2": -0.71, "optB88-vdW": -0.93, "HSE06-D3(BJ)": -1.1, "spread": "0.39 eV (41%)"}, "desorption_barrier_of_the_by_product_eV": {"r²SCAN+rVV10": 0.64, "rev-vdW-DF2": 0.52, "optB88-vdW": 0.62, "HSE06-D3(BJ)": 0.54, "spread": "0.12 eV (19%)"}, "vibrations": "calculated", "log10_prefactor_per_second_at_250_C": 10.6}, "log10_rate_of_the_fastest_reaction_per_site_per_second": {"r²SCAN+rVV10": [-2.7, -2.9, -3.0], "rev-vdW-DF2": [-6.2, -5.7, -5.4], "optB88-vdW": [-3.1, -3.2, -3.3], "HSE06-D3(BJ)": [-3.2, -3.3, -3.3], "spread": [3.5, 2.8, 2.4]}, "other_reactions": [{"equation": "Si(nPr)(OMe)₃ → Si(nPr)(OMe)₂* + OMe*, with one of the face's OH pulled off it and onto the Si in the product's settled form, so that the unit has no bond to the face", "doubts": ["Some of these results are doubtful; see the notes after them."], "r²SCAN+rVV10": {"reaction_energy_eV": -1.23}, "notes_on_the_results": {"doubts": ["At 250 °C its product mostly falls back.", "Its product is a neutral SiC₅H₁₄O₃ with no bond to the face, which could desorb. That wasn't calculated, so its rate isn't that of anything's staying, and leaves out any escape before that product falls back.", "A path with a saddle 0.13 eV lower was passed over, for its poorer product or its other stages.", "Its reaction energy is that of a lower form of the product, to which no way was calculated."]}}]}, "SiO₂": {"cell": "1.45 nm², 101 atoms before the gas, 1×1 k-points and 540 eV", "whole_molecule": {"held_by": "2 hydrogen bonds between its O and the face's H", "shortest_distances_Å": {"its O to the face's H": 1.68}, "bader_charge_of_the_bound_molecule_e": 0.07, "binding_energy_eV": {"r²SCAN+rVV10": -1.42, "rev-vdW-DF2": -1.36, "optB88-vdW": -1.7, "HSE06-D3(BJ)": -1.54, "ωB97M-V": -1.47, "spread": "0.34 eV (24%)"}, "vibrations": "calculated", "desorption": {"log10_prefactor_per_second_at_250_C": 20.5, "log10_rate_constant_per_second": {"r²SCAN+rVV10": [4.8, 7.8, 9.9], "rev-vdW-DF2": [5.6, 8.5, 10.4], "optB88-vdW": [1.5, 5.2, 7.6], "HSE06-D3(BJ)": [3.4, 6.7, 8.9], "ωB97M-V": [4.3, 7.4, 9.5], "spread": [4.1, 3.3, 2.8]}}}, "fastest_reaction_by_r²SCAN+rVV10_at_250_C": {"equation": "O–H* + Si(nPr)(OMe)₃ → O–Si(nPr)(OMe)₂* + MeOH", "sort": "exchange of its OMe with the face's O–H", "lengths_at_its_top_Å": {"O–H, parting": 1.36, "Si–O, parting": 1.78, "H–O, forming": 1.08, "Si–O, forming": 2.09}, "barrier_eV": {"r²SCAN+rVV10": 1.37, "rev-vdW-DF2": 1.32, "optB88-vdW": 1.45, "HSE06-D3(BJ)": 1.47, "ωB97M-V": 1.46, "spread": "0.15 eV (11%)"}, "top_eV": {"r²SCAN+rVV10": -0.06, "rev-vdW-DF2": -0.04, "optB88-vdW": -0.26, "HSE06-D3(BJ)": -0.07, "ωB97M-V": -0.01, "spread": "0.25 eV"}, "reaction_energy_with_the_by_product_in_the_gas_eV": {"r²SCAN+rVV10": -0.9, "rev-vdW-DF2": -0.85, "optB88-vdW": -1.02, "HSE06-D3(BJ)": -1.0, "ωB97M-V": -0.91, "spread": "0.17 eV (19%)"}, "desorption_barrier_of_the_by_product_eV": {"r²SCAN+rVV10": 0.4, "rev-vdW-DF2": 0.32, "optB88-vdW": 0.43, "HSE06-D3(BJ)": 0.33, "ωB97M-V": 0.39, "spread": "0.11 eV (27%)"}, "vibrations": "calculated", "log10_prefactor_per_second_at_250_C": 12.0}, "log10_rate_of_the_fastest_reaction_per_site_per_second": {"r²SCAN+rVV10": [-3.7, -3.2, -3.2], "rev-vdW-DF2": [-3.4, -3.3, -3.3], "optB88-vdW": [-4.5, -1.6, -1.6], "HSE06-D3(BJ)": [-4.8, -3.0, -3.1], "ωB97M-V": [-4.7, -3.6, -3.6], "spread": [1.4, 2.0, 2.0]}}}, "inhibitor_layers": {"oxidised Cu": {"form": "a layer of SiC₅H₁₃O₂ from Si(nPr)(OMe)₃, held by Si–O bonds, in place of some of the face's H (Si(nPr)(OMe)₃ + H* → SiC₅H₁₃O₂* + CH₄O)", "molecules_in_the_cell": 3, "molecules_per_nm2": 2.1, "height_Å": 4.8, "bonds_to_the_face": {"Si–O": {"for_each_molecule": 1.0, "mean_Å": 1.62}}, "hydrogen_bonds": {"the face's O–H to its O": {"for_each_molecule": 0.3, "mean_Å": 2.04}}, "share_of_the_face_hidden_from_above": 0.9, "widest_opening_from_above_Å": 1.8, "widest_opening_with_one_missing_Å": 4.2, "face's_protons_left_in_the_cell": {"O–H": 5}, "energy_of_adding_the_first_eV": {"r²SCAN+rVV10": -0.95, "rev-vdW-DF2": -0.72, "optB88-vdW": -0.93, "HSE06-D3(BJ)": -1.11, "spread": "0.39 eV (41%)"}, "notes_on_the_results": {"doubts": ["By r²SCAN+rVV10 this form wouldn't be taken up in 100 s at 100 Pa and then stay for a second, between 100 and 300 °C, so the layer may not form."]}}, "SiO₂": {"form": "a layer of SiC₅H₁₃O₂ from Si(nPr)(OMe)₃, held by Si–O bonds, in place of some of the face's H (Si(nPr)(OMe)₃ + H* → SiC₅H₁₃O₂* + CH₄O)", "molecules_in_the_cell": 4, "molecules_per_nm2": 2.8, "height_Å": 4.7, "bonds_to_the_face": {"Si–O": {"for_each_molecule": 1.0, "mean_Å": 1.64}}, "hydrogen_bonds": {"the face's O–H to its O": {"for_each_molecule": 0.2, "mean_Å": 1.66}}, "share_of_the_face_hidden_from_above": 0.97, "widest_opening_from_above_Å": 0.7, "widest_opening_with_one_missing_Å": 4.2, "face's_protons_left_in_the_cell": {"O–H": 2}, "energy_of_adding_the_first_eV": {"r²SCAN+rVV10": -0.97, "rev-vdW-DF2": -0.94, "optB88-vdW": -1.12, "HSE06-D3(BJ)": -1.1, "ωB97M-V": -1.0, "spread": "0.18 eV (19%)"}, "loss_by_heat": {"equation": "C₅H₁₃O₂Si* + H* → C₃H₈ + C₂H₆O₂Si*", "doubts": ["The step C₅H₁₃O₂Si* + H* → C₃H₈ + C₂H₆O₂Si* uses up a cell's 2 remaining acidic H, so by itself it can take at most 2 of its 4 molecules, and only thins the layer.", "Some of these results are doubtful; see the notes after them."], "top_eV": {"r²SCAN+rVV10": 2.6, "rev-vdW-DF2": 2.54, "optB88-vdW": 2.65, "HSE06-D3(BJ)": 2.67, "ωB97M-V": 2.79, "spread": "0.25 eV (10%)"}, "reaction_energy_with_the_by_product_in_the_gas_eV": {"r²SCAN+rVV10": -0.63, "rev-vdW-DF2": -0.66, "optB88-vdW": -0.49, "HSE06-D3(BJ)": -0.66, "ωB97M-V": -0.55, "spread": "0.17 eV (27%)"}, "vibrations": "calculated", "log10_rate_per_molecule_per_second": {"r²SCAN+rVV10": [-17.2, -11.5, -7.6], "rev-vdW-DF2": [-16.5, -10.9, -7.1], "optB88-vdW": [-17.7, -11.9, -8.0], "HSE06-D3(BJ)": [-17.9, -12.1, -8.1], "ωB97M-V": [-19.4, -13.3, -9.1], "spread": [2.9, 2.4, 2.0]}, "notes_on_the_results": {"doubts": ["A stretch of its way has no located saddle, and a higher one may lie there.", "The step C₅H₁₃O₃Si* + H* → C₅H₁₄O₃Si uses up a cell's 2 remaining acidic H, so by itself it can take at most 2 of its 4 molecules, and only thins the layer.", "The layer is crowded, in that its weakest molecule gains 0.3 eV less than a lone one in r²SCAN+rVV10. Any one molecule's loss can relieve that, so a fast loss may only thin the layer."]}}, "loss_by_H₂": {"equation": "C₅H₁₃O₂Si* + H₂ → C₅H₁₄O₂Si + H*", "doubts": ["Some of these results are doubtful; see the notes after them."], "top_eV": {"r²SCAN+rVV10": 2.55, "rev-vdW-DF2": 2.5, "optB88-vdW": 2.57, "HSE06-D3(BJ)": 2.55, "ωB97M-V": 2.64, "spread": "0.14 eV (5%)"}, "reaction_energy_with_the_by_product_in_the_gas_eV": {"r²SCAN+rVV10": 2.1, "rev-vdW-DF2": 1.87, "optB88-vdW": 2.33, "HSE06-D3(BJ)": 1.99, "ωB97M-V": 2.19, "spread": "0.46 eV (22%)"}, "vibrations": "calculated", "log10_rate_per_molecule_per_second": {"r²SCAN+rVV10": [-28.0, -22.1, -18.1], "rev-vdW-DF2": [-27.4, -21.6, -17.6], "optB88-vdW": [-28.2, -22.2, -18.2], "HSE06-D3(BJ)": [-28.0, -22.1, -18.0], "ωB97M-V": [-29.0, -22.9, -18.7], "spread": [1.6, 1.3, 1.1]}, "notes_on_the_results": {"doubts": ["This is of H₂'s binding. No bound state of the whole molecule was found.", "The layer is crowded, in that its weakest molecule gains 0.3 eV less than a lone one in r²SCAN+rVV10. Any one molecule's loss can relieve that, so a fast loss may only thin the layer."]}}, "notes_on_the_results": {"doubts": ["By r²SCAN+rVV10 this form wouldn't be taken up in 100 s at 100 Pa and then stay for a second, between 100 and 300 °C, so the layer may not form."]}}}, "precursor_on_a_full_layer": {"oxidised Cu": "It wasn't calculated, since this layer isn't shown to stay at any of these temperatures, by any of the methods.", "SiO₂": {"note": "These take the layer as given, though r²SCAN+rVV10 doesn't show it to stay at 150 or 250 or 350 °C.", "cell": "1.45 nm², with 181 atoms in the slab and its layer, 1×1 k-points and a cutoff of 540 eV", "whole_molecule": {"held_by": "no bond or hydrogen bond, going by distances", "shortest_distances_Å": {"its H to an inhibitor's O": 2.31}, "height_of_its_Ru_above_the_undisturbed_layer's_highest_heavy_atom_Å": 2.4, "bader_charge_of_the_bound_molecule_e": -0.01, "binding_energy_eV": {"r²SCAN+rVV10": -0.45, "rev-vdW-DF2": -0.4, "optB88-vdW": -0.62, "HSE06-D3(BJ)": -0.46, "ωB97M-V": -0.5, "spread": "0.22 eV (49%)"}, "vibrations": "estimated", "desorption": {"log10_rate_constant_per_second": {"r²SCAN+rVV10": ["at once", "at once", "at once"], "rev-vdW-DF2": ["at once", "at once", "at once"], "optB88-vdW": [11.5, 12.7, "at once"], "HSE06-D3(BJ)": ["at once", "at once", "at once"], "ωB97M-V": [12.9, "at once", "at once"]}}}, "fastest_reaction_by_r²SCAN+rVV10_at_250_C": {"equation": "[C₅H₁₃O₂Si]* + Ru(tmm)(CO)₃ → [C₅H₁₃O₂Si]Ru(tmm)(CO)₂* + CO, where the inhibitor's group is in square brackets", "doubts": ["Some of these results are doubtful; see the notes after them."], "sort": "an attack at a lone pair of the inhibitor's O", "lengths_at_its_top_Å": {"Ru–C, parting": 2.89, "Ru–O, forming": 2.84}, "barrier_eV": {"r²SCAN+rVV10": 1.73, "rev-vdW-DF2": 1.77, "optB88-vdW": 1.65, "HSE06-D3(BJ)": 1.81, "ωB97M-V": 1.56, "spread": "0.25 eV (14%)"}, "reaction_energy_with_the_by_product_in_the_gas_eV": {"r²SCAN+rVV10": 1.23, "rev-vdW-DF2": 1.31, "optB88-vdW": 1.04, "HSE06-D3(BJ)": 1.27, "ωB97M-V": 0.89, "spread": "0.42 eV (34%)"}, "desorption_barrier_of_the_by_product_eV": {"r²SCAN+rVV10": 0.12, "rev-vdW-DF2": 0.07, "optB88-vdW": 0.14, "HSE06-D3(BJ)": 0.09, "ωB97M-V": 0.12, "spread": "0.07 eV (58%)"}, "vibrations": "estimated", "log10_prefactor_per_second_at_250_C": 13.0, "notes_on_the_results": {"doubts": ["Its saddle wasn't followed down to the reactants and the products."]}}, "log10_rate_of_the_fastest_reaction_per_site_per_second": {"r²SCAN+rVV10": [-16.6, -13.6, -11.5], "rev-vdW-DF2": [-17.6, -14.4, -12.2], "optB88-vdW": [-13.6, -11.2, -9.5], "HSE06-D3(BJ)": [-17.5, -14.3, -12.1], "ωB97M-V": [-13.9, -11.4, -9.6], "spread": [4.0, 3.2, 2.7]}}}, "precursor_on_a_layer_with_one_molecule_missing": {"oxidised Cu": "It wasn't calculated, since this layer isn't shown to stay at any of these temperatures, by any of the methods.", "SiO₂": {"note": "These take the layer as given, though r²SCAN+rVV10 doesn't show it to stay at 150 or 250 or 350 °C.", "cell": "1.45 nm², with 161 atoms in the slab and its layer, 1×1 k-points and a cutoff of 540 eV", "whole_molecule": {"held_by": "no bond or hydrogen bond, going by distances", "shortest_distances_Å": {"its H to the face's O": 2.3}, "height_of_its_Ru_above_the_undisturbed_layer's_highest_heavy_atom_Å": -0.2, "bader_charge_of_the_bound_molecule_e": -0.01, "binding_energy_eV": {"r²SCAN+rVV10": -0.84, "rev-vdW-DF2": -0.77, "optB88-vdW": -1.09, "HSE06-D3(BJ)": -0.84, "ωB97M-V": -0.88, "spread": "0.32 eV (38%)"}, "vibrations": "estimated", "desorption": {"log10_prefactor_per_second_at_250_C": 17.6, "log10_rate_constant_per_second": {"r²SCAN+rVV10": [8.9, 10.6, 11.7], "rev-vdW-DF2": [9.7, 11.2, 12.2], "optB88-vdW": [6.0, 8.2, 9.7], "HSE06-D3(BJ)": [8.8, 10.5, 11.6], "ωB97M-V": [8.4, 10.2, 11.4], "spread": [3.7, 3.0, 2.5]}}}, "log10_rate_of_the_fastest_reaction_per_site_per_second": {"r²SCAN+rVV10": [-11.2, -11.5, -9.8], "rev-vdW-DF2": [-13.8, -13.3, -11.3], "optB88-vdW": [-8.3, -9.0, -7.7], "HSE06-D3(BJ)": [-12.9, -12.6, -10.7], "ωB97M-V": [-10.4, -9.3, -8.0], "spread": [5.5, 4.3, 3.6]}, "other_reactions": [{"equation": "O–H* + Ru(tmm)(CO)₃ → O–Ru(CO)₃(tmm·H)*", "doubts": ["Some of these results are doubtful; see the notes after them."], "r²SCAN+rVV10": {"reaction_energy_eV": -0.36}, "notes_on_the_results": {"doubts": ["At 250 °C its product mostly falls back.", "Its saddle wasn't followed down to the reactants and the products."]}}, {"equation": "[C₅H₁₃O₂Si]* + Ru(tmm)(CO)₃ → [C₅H₁₃O₂Si]Ru(tmm)(CO)₂* + CO, where the inhibitor's group is in square brackets", "doubts": ["Some of these results are doubtful; see the notes after them."], "r²SCAN+rVV10": {"reaction_energy_with_the_by_product_in_the_gas_eV": 1.01}, "notes_on_the_results": {"doubts": ["Its saddle wasn't followed down to the reactants and the products."]}}]}}, "comparison": {"about": "These are calculated steps on ideal slabs, and no forecast of whether or where a film grows, even where the methods agree. A rule that we built on such steps called 22 of 50 published cases of selective deposition rightly (44%), where always saying “no selectivity” gets 25. What follows comes from the same states as the rates above. The precursor's uptake is how often an empty site gains it for at least a second. Where the bound molecule stays that long, every collision is assumed to count, less any that a calculated saddle before that state turns back. Otherwise it's the collisions times the chance of its likeliest reaction that leaves its central atom there. It has a range where a product can fall back or carry that atom off, or where the whole molecule, if it ignored its neighbours, would fill most sites but leaves within a second, as the further step that uses that state up takes a second or no time. Where r²SCAN+rVV10 has a by-product leave within that second, its calculated exit is the further step, and gives no range. By our own criterion the inhibitor stays where a lone molecule takes the layer's form within 100 s at 100 Pa, and then can't return to the gas within a second. A form that loses an H to a metal, or an acidic one to a bare metallic nitride's N or a metal's adsorbed O (whose hop to the metal is assumed), stays instead unless it's over 0.2 eV uphill in free energy, with that H adsorbed or gone as H₂ at 0.1 Pa, and always where we lack the H's energy. The layer is then taken to be complete, unless heat removes one of its molecules, or takes one over the top of a scission on a metal (other than a β hydrogen's), within a second, which may only thin it, and the precursor then has no rate. Nor has it where a form that wouldn't last crosses such a top, or loses one of two fragments other than H, sooner than it returns to the gas. Otherwise, where no form stays the surface is taken to be clean, though a few molecules may still break there, and where only another form does, whose layer wasn't calculated, the precursor has no rate. A layer is full by our own cut-off on what a further molecule gains, and a missing molecule's site is as it was before the inhibitor came. Further bonds, cross-links and reactions of a molecule's leftover ligands are left out, and only a few sorts of loss were searched. A form that has given off a by-product is assumed not to return, though on a hydroxylated oxide it might, by taking a neighbouring OH's proton.", "the_inhibitor's_fate": {"oxidised Cu": {"r²SCAN+rVV10": ["reacts too slowly to stay", "reacts too slowly to stay", "reacts too slowly to stay"], "rev-vdW-DF2": ["reacts too slowly to stay", "reacts too slowly to stay", "reacts too slowly to stay"], "optB88-vdW": ["reacts too slowly to stay", "reacts too slowly to stay", "reacts too slowly to stay"], "HSE06-D3(BJ)": ["reacts too slowly to stay", "reacts too slowly to stay", "reacts too slowly to stay"]}, "SiO₂": {"r²SCAN+rVV10": ["reacts too slowly to stay", "reacts too slowly to stay", "reacts too slowly to stay"], "rev-vdW-DF2": ["reacts too slowly to stay", "reacts too slowly to stay", "reacts too slowly to stay"], "optB88-vdW": ["reacts too slowly to stay", "stays", "stays"], "HSE06-D3(BJ)": ["reacts too slowly to stay", "reacts too slowly to stay", "reacts too slowly to stay"], "ωB97M-V": ["reacts too slowly to stay", "reacts too slowly to stay", "reacts too slowly to stay"]}}, "log10_of_the_precursor's_uptake_on_oxidised Cu_over_that_on_SiO₂": {"without the inhibitor": {"r²SCAN+rVV10": ["-3.8 to -0.1", "-2.5 to 0.9", "-2.7 to 2.9"], "rev-vdW-DF2": ["-7.8 to -1.7", "-6.5 to 0.5", "-5.8 to 2.7"], "optB88-vdW": ["-8.6 to -3.0", "-7.8 to -0.5", "-6.4 to 1.8"], "HSE06-D3(BJ)": ["-7.8 to -2.1", "-6.1 to 0.0", "-5.9 to 2.2"], "spread": [4.8, 5.3, 3.7]}}, "at_250_C": {"the inhibitor": "By r²SCAN+rVV10, on oxidised Cu the inhibitor reacts too slowly to stay, and on SiO₂ it reacts too slowly to stay. On oxidised Cu the inhibitor would react in about 10^2.9 s, so a longer dose or a slightly lower barrier would leave some of it. On SiO₂ the inhibitor would react in about 10^3.2 s, so a longer dose or a slightly lower barrier would leave some of it. By optB88-vdW, on SiO₂ it stays.", "without the inhibitor": "By r²SCAN+rVV10, on oxidised Cu the precursor is taken up by reacting (Ru(tmm)(CO)₃ → Ru(tmm)(CO)₂* + CO), at about 10^-6 s⁻¹, or at about 10^-3 s⁻¹ if the product of another path (O–H* + Ru(tmm)(CO)₃ → O–Ru(CO)₃(tmm·H)*), which can fall back, is used up at once. On oxidised Cu that reaction may have an easier way than the one that is given, so the rate may be too low. On SiO₂ the precursor is taken up by reacting (O–H* + Ru(tmm)(CO)₃ → O–Ru(CO)₃(tmm·H)*), at about 10^-4 s⁻¹. Its calculated uptake is left undecided between the two by all 4 methods."}}, "run_times": {"about": "Measured hours of all the calculations that this pair draws on, most of which other records share. A card is a GPU.", "programs": ["dft", "dft", "PET-MAD-S 1.6.0", "simple-dftd3 1.7"], "r²SCAN+rVV10": {"core_hours": 827.36}, "rev-vdW-DF2": {"core_hours": 34.96}, "optB88-vdW": {"core_hours": 39.83}, "HSE06-D3(BJ)": {"core_hours": 108.99, "card_hours": 0.37}, "ωB97M-V": {"core_hours": 17.34, "card_hours": 0.55}, "searches, and other runs": {"core_hours": 668.6, "card_hours": 0.35}}}